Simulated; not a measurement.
{"formula": "TiFeRhAl", "space_group": "F-43m", "property": "doping limits", "method": {"name": "r²SCAN supercells of the charged native defects, at one k-point, corrected for their size, and set against HSE06's band edges", "program": "VASP 6.6.1, with our DFT code for the band edges and the permittivity, and pydefect 0.10.1 for the correction", "known_error": "Where two crystals' limits differed by 0.75 eV or more, the one with the lower value had reached the higher measured carrier density in 26 of 26 p-type pairs, mostly against three oxides, and 36 of 47 n-type ones, and in wide gaps the limits can be too hopeful by 0.7 eV or more."}, "notes": ["A limit is the Fermi level at which the first of these native defects costs nothing, and says nothing of whether a dopant dissolves or is shallow.", "The remaining notes are on the crystal's structure and ground state.", "In an intermetallic compound, boride, carbide or silicide of a transition metal, the gap in r²SCAN can be too wide as well as too narrow."], "values": {"host_band_gap_eV": 1.29, "p_type_limit_above_valence_band_eV": 0.25, "n_type_limit_below_conduction_band_eV": 0.86, "growth_for_these_limits": "the best for each doping"}, "structure": {"cell": {"a": 5.924}, "sites": [["Ti", "4a", 0, 0, 0], ["Fe", "4c", 0.25, 0.25, 0.25], ["Rh", "4d", 0.75, 0.75, 0.75], ["Al", "4b", 0.5, 0.5, 0.5]], "relaxed_in": "r²SCAN", "starting_structure": "a calculated one from the Open Quantum Materials Database"}, "ground_state": {"method": "r²SCAN", "program": "our DFT code", "energy_above_hull_meV_per_atom": 0, "magnetic_order": "none"}, "notes_on_the_results": {"notes": ["The limits are from vacancies of Ti, Fe, Rh and Al; interstitial Ti, Fe, Rh and Al; the antisites Ti on Fe, Ti on Rh, Ti on Al, Fe on Ti, Fe on Rh, Fe on Al, Rh on Ti, Rh on Fe, Rh on Al, Al on Ti, Al on Fe and Al on Rh. Net charges are in brackets, with any spin. The elements' usual charges are no guide here, so each is taken with its electrons paired at growing charges of both signs, up to one that is too great for it, and beyond 4 only as far as its ions' full charges lead. Unpaired electrons are tried where one of those states has a level for them. A listed state needn't be the defect's stable one anywhere in the gap, and at a high charge may include carriers that the host traps beside it. High spins are tried on an added Fe atom, but seldom on those around a defect. A defect that rebuilds its bonds in a way that wasn't calculated may cost less, which would make a limit too hopeful. The supercell has 64 atoms, and its images lie 10.3 Å apart. There, at one mean-value k-point, away from Γ, VASP relaxed 170 defect structures with PBEsol, and then, with r²SCAN, each defect's best at each charge that it held. A relaxation stops, often at its first step in the second functional, once it is predicted to gain under 4 meV more in the first or 8 meV in the second, and that gain is counted. One that runs out of steps may have up to 50 meV left. The size correction (after Kumagai and Oba) uses a static permittivity of 54. Across a direct gap of only 0.40 eV that permittivity may be too large, and so the correction too small.", "Aligned by the mean electrostatic potential, HSE06's valence-band top lies 0.39 eV below r²SCAN's, and its conduction-band bottom 0.53 eV above r²SCAN's, whose gap is 0.37 eV with the supercell's settings. HSE06 may make the gap of a non-magnetic compound of Fe far too wide, as it does that of pyrite, FeS₂, by over 1 eV, and the limits then too deep. The chemical potentials are bounded by the crystal's competing phases, calculated in our DFT code with r²SCAN at 0 K. Any lower form of its own formula is ignored.", "p-type limit: 0.25 eV, counted from the valence-band top into the gap. With the Fermi level there, Rh on Fe (+) costs nothing. By HSE06's edges that is too near the edge to tell whether p-type doping is hindered. This is in the growth that favours p-type doping most, with chemical potentials, counted from the elements at 0 K, of −0.47 eV for Ti, −0.11 eV for Fe, −1.73 eV for Rh and −0.60 eV for Al, in equilibrium with solid RhAl from the Materials Project, solid Ti₂Fe₃Al (structure by analogy) and solid Ti₈Rh₇Al₁₅ from the Materials Project. The limit depends on how stable solid Ti₂Fe₃Al really is, for which only a predicted structure was used.", "In that growth, with the Fermi level at the valence-band top, the formation energies, in the order in which the donors would pin it, are −0.25 eV for Rh on Fe (+), 0.14 eV for Al on Fe (+), 0.91 eV for Ti on Fe (2+), 0.46 eV for Ti on Al (+), 0.78 eV for Fe on Ti (+, spin 3/2), 1.02 eV for Ti on Rh (+), 1.03 eV for Ti on Fe (+, spin 1/2), 3.14 eV for Fe on Al (3+), 2.87 eV for Fe on Ti (2+), 4.48 eV for Rh on Al (2+), 6.86 eV for interstitial Al (3+), 7.74 eV for interstitial Fe (3+, spin 1/2), 3.16 eV for Fe on Al (+), 9.53 eV for interstitial Rh (3+), 6.52 eV for interstitial Fe (2+, spin 1), 3.31 eV for Rh on Al (+, spin 1/2), 3.49 eV for Rh on Ti (+), 7.09 eV for interstitial Ti (2+), 9.19 eV for interstitial Rh (2+, spin 1/2) and 8.12 eV for interstitial Rh (+). Where a defect costs more at a greater charge, by these energies it never takes that charge with the Fermi level in the gap. Rh on Fe (+) has 4 Al at 2.60 Å, 4 Ti at 2.62 Å and 6 Rh at 2.96 Å, where Fe had 4 Ti at 2.57 Å, 4 Al at 2.57 Å and 6 Rh at 2.96 Å.", "n-type limit: 0.86 eV, counted from the conduction-band bottom into the gap. With the Fermi level there, Fe on Rh (−) costs nothing. This is in the growth that favours n-type doping most, with chemical potentials, counted from the elements at 0 K, of −0.28 eV for Ti, −0.19 eV for Fe, −1.59 eV for Rh and −0.85 eV for Al, in equilibrium with solid TiFe₂ (structure by analogy), solid Ti₁₃Rh₈Al₉ (structure by analogy) and solid Rh₂TiAl from OQMD. The limit depends on how stable solid Rh₂TiAl really is, for which only a predicted structure was used.", "In that growth, with the Fermi level at the conduction-band bottom, the formation energies, in the order in which the acceptors would pin it, are −0.86 eV for Fe on Rh (−), −0.99 eV for the Fe vacancy (2−), −1.14 eV for the Rh vacancy (3−), −1.12 eV for the Fe vacancy (3−, spin 1/2), 0.10 eV for Al on Ti (−) and 1.30 eV for the Al vacancy (3−). Fe on Rh (−) has 4 Ti at 2.49 Å, 4 Al at 2.53 Å and 6 Fe at 2.96 Å, where Rh had 4 Ti at 2.57 Å, 4 Al at 2.57 Å and 6 Fe at 2.96 Å.", "The Ti vacancy (2+), the Ti vacancy (+), the Fe vacancy (2+), the Fe vacancy (+), the Rh vacancy (+), the Al vacancy (+), interstitial Ti (4+), interstitial Ti (3+), interstitial Fe (4+), interstitial Rh (4+), Ti on Fe (4+), Ti on Fe (3+), Ti on Rh (3+), Ti on Rh (2+), Ti on Al (3+), Ti on Al (2+), Fe on Ti (4+), Fe on Ti (3+), Fe on Rh (+), Rh on Ti (3+), Rh on Ti (2+), Rh on Fe (3+), Rh on Fe (2+), Rh on Al (4+), Rh on Al (3+), Al on Ti (+), Al on Fe (3+), Al on Fe (2+), Al on Rh (2+), Al on Rh (+), the Ti vacancy (−), the Rh vacancy (−) and the Al vacancy (−) are left out, since each doesn't hold that charge here, and takes electrons from the valence band or from distant atoms. Interstitial Al (+), Fe on Al (2+), the Ti vacancy (2−), the Fe vacancy (4−), interstitial Ti (2−), interstitial Ti (−), interstitial Fe (2−), interstitial Fe (−), interstitial Rh (−), interstitial Al (−), Ti on Fe (2−), Ti on Fe (−), Ti on Rh (−), Ti on Al (−), Fe on Ti (2−), Fe on Ti (−), Fe on Rh (3−), Fe on Rh (2−), Fe on Al (−), Rh on Ti (−), Rh on Fe (−), Rh on Al (2−), Rh on Al (−), Al on Ti (3−), Al on Ti (2−), Al on Fe (−), Al on Rh (2−) and Al on Rh (−) are left out, since each doesn't hold that charge here, and gives electrons to the conduction band or to distant atoms. Whether a defect holds a charge was tested only in PBEsol or r²SCAN, so a state that is left out might be held with the Fermi level between r²SCAN's band edge and HSE06's. The p-type limit lies beyond r²SCAN's own band edge, so such a state could pin the Fermi level sooner. A hole or an electron in a wide orbital that is made of a band's own states is taken to move with that band's edge from r²SCAN to HSE06. The formation energies above include that change, which is 1.18 eV for interstitial Fe (3+, spin 1/2), 0.79 eV for interstitial Rh (3+), 0.39 eV for interstitial Rh (2+, spin 1/2), 0.79 eV for Rh on Al (2+) and 0.53 eV for the Fe vacancy (3−, spin 1/2)."]}, "run_times": {"this_property": ["Our DFT code, r²SCAN single point (4 atoms, 6×6×6 k-mesh): 3 s on 4 vCPUs (AMD EPYC).", "Our DFT code, HSE06 single point with band energies (4 atoms, 7×7×7 k-mesh, bands at 3 k-points): 51 s on 16 vCPUs (Intel Xeon).", "Our DFT code, r²SCAN single point with band energies (4 atoms, 7×7×7 k-mesh, bands at 4 k-points): 7 s on 4 vCPUs (Intel Xeon).", "Our DFT code, r²SCAN DFPT Γ-point phonons, permittivity and Born charges with their ground state (4 atoms, 9×9×9 k-mesh, 14×14×14 k-mesh for the density and further k-points of its own for the field's response): 73 s on 4 vCPUs (AMD EPYC).", "pydefect, finite-size charge corrections, 205 runs: 1 to 3 s each on 4 vCPUs (AMD EPYC), summing to 7.8 min.", "Its runs, timed or not, include those on the perfect crystal, and any on an element, but not those behind its hull of competing phases."]}}